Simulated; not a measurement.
{"formula": "Ni3Pt4Al2", "space_group": "C2/m", "property": "plasma frequency and Fermi velocity", "method": {"name": "r²SCAN", "program": "The DFT code and BoltzTraP2 26.3.1", "known_error": "In our tests on 28 metals, its plasma frequencies missed the measured ones by 13% in the median and were mostly too high, most of all in the magnets Fe and FeSn, at 1.7 and 2.6 times the measured."}, "notes": ["BoltzTraP2 interpolated the bands from 3682 irreducible k-points. The sums over the Fermi surface are at 300 K, without spin–orbit coupling. The plasma frequency is Drude's, unscreened. All electrons are taken to have one mean free path λ, which isn't calculated. Correlations that make electrons heavier are left out.", "These are the figures of the magnetic order that is given, and can change much with that order.", "The remaining notes are on the crystal's structure and ground state.", "r²SCAN can give a metal moments that are too large, or that the real one lacks, and can choose the wrong order."], "caution": "The crystal's structure or ground state is in some doubt; see the notes after the results.", "structure": {"cell": {"a": 8.071, "b": 3.86, "c": 7.916, "beta": 103.73}, "sites": [["Ni", "2a", 0, 0, 0], ["Ni", "4i", 0.3383, 0, 0.4587], ["Pt", "4i", 0.0095, 0, 0.3325], ["Pt", "4i", 0.336, 0, 0.1114], ["Al", "4i", 0.3269, 0, 0.7739]], "relaxed_in": "r²SCAN", "starting_structure": "a calculated one from the Alexandria database"}, "values": {"plasma_frequency_eV": 4.23, "rms_fermi_velocity_1e5_m_per_s": 3.73, "resistivity_times_mean_free_path_1e-16_ohm_m2": 14.0, "lowest_plasma_frequency_eV": 3.81, "highest_plasma_frequency_eV": 4.73, "resistivity_times_mean_free_path_along_best_axis_1e-16_ohm_m2": 12.9, "resistivity_times_mean_free_path_along_worst_axis_1e-16_ohm_m2": 16.1, "spin_polarisation_of_current_percent": 59}, "ground_state": {"method": "r²SCAN", "program": "dft", "energy_above_hull_meV_per_atom": 64, "magnetic_order": "ferromagnetic", "kind_of_order_is_decided_in_this_method": false}, "notes_on_the_results": {"notes": ["The plasma frequency is 4.73 eV at 16° from [10−1], 4.08 along b and 3.81 at 17° from [101], with a root mean square of 4.23.", "The resistivity times λ is 12.9 × 10⁻¹⁶ Ω m² at 13° from [10−1], 13.3 along b and 16.1 at 14° from [101], with a harmonic mean of 14.0.", "The mean plasma frequency is 3.77 eV for the majority spin and 1.91 eV for the minority spin, which add in squares. In these sums the two spins have 0.18 and 0.48 states per eV and atom, with root-mean-square velocities of 6.37 and 1.98 × 10⁵ m/s. With one relaxation time, the current's spin polarisation is 59%, in favour of the majority spin.", "The remaining notes are on the crystal's structure and ground state.", "The magnetic order is undecided, since the lowest states are too close to rank with confidence."]}, "run_times": {"this_property": ["r²SCAN single point with band energies, 15 runs (9 atoms, 768 k-points, spin-polarised): from 21 s to 77 s (both of those: bands at 320 k-points) on 16 vCPUs, summing to 12 min.", "BoltzTraP2, band interpolation and Boltzmann transport, 3 runs (9 atoms, 14 bands): from 16 s (164 irreducible k-points) to 25 s (1,214 irreducible k-points) on 4 vCPUs (AMD EPYC), summing to 58 s.", "BoltzTraP2, band interpolation and Boltzmann transport (9 atoms, 14 bands, 3,682 irreducible k-points): 45 s on 32 vCPUs (Intel Xeon).", "Together these used 3.7 vCPU-hours."]}}